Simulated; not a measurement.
{"step": "Mo((CH3)3CN)2(N(CH3)2)2* → Mo((CH3)3CN)2(N(CH3)2)* + N(CH3)2*", "covered_by": "Mo*, 32 in the cell, or 19.4 a nm²", "face": "tetragonal MoSi₂(112)", "about": "Part of a network of reactions for the thermal atomic layer deposition of MoSi2 on itself. The slab was cut from the crystal at rev-vdW-DF2's lattice (a = 3.215, c = 7.867 Å), and is 8.3 Å thick, with its lowest 57% of atoms held and Si outermost. In rev-vdW-DF2 it had the lowest surface energy of 19 endings of 9 low-index faces that aren't polar, each in its smallest cell, at chemical potentials midway between those of the film's equilibria with its two neighbouring solids. In rev-vdW-DF2's tests of this slab with Cl, CO and an adatom, a finer k-mesh than the energies' moved an energy of adsorption by up to 0.02 eV (1.8%), a wider cell (where the site was the same) by 0.03 eV (2.3%), and more held layers by 0.09 eV (7.4%), where the percentages are of those energies' mean size. Its outer atoms shift off their symmetric places, in patterns that lie within 0.02 eV a cell of one another. The film is taken to be this form of the crystal, though it may grow in another, or be amorphous.", "method": "Plane-wave PAW DFT in our DFT code. rev-vdW-DF2 made the structures and vibrations, from starts that learned potentials proposed, and r²SCAN+rVV10, optB88-vdW and RPBE are single points on those structures. optB88-vdW is close kin to rev-vdW-DF2, so their agreement shows little. RPBE has no dispersion, so it binds large fragments too weakly, to the slab and to each other. A star marks what is adsorbed. Energies are electronic, with no zero-point energy unless they say so. PET-MAD ran with D3 dispersion. The slab is Mo32Si80, with its lowest 64 atoms held, in a cell of 1.65 nm² by 30 Å, with a dipole correction. Its k-mesh is 2×2 shifted for structures and 2×2 shifted for energies, which are extrapolated from a Gaussian smearing of 0.2 eV. Each energy had a search for lower electronic states. rev-vdW-DF2's also tested for a magnet, and the other methods have spin only where it found one. In a bond or a structure the slab's atoms are marked (s) and the layer's (l), and z is from the slab's highest atom under the layer alone. Atoms count as bonded within 1.22 times the sum of their covalent radii plus 0.1 Å, and hollows of different stacking aren't told apart. Wavenumbers are with the slab held still, so by the reduced mass the stretch of a bond to one of its atoms is too low, by up to about half where that atom is much the lighter. The layer is held still too, so the stretch of a heavy atom's bond to one of its light atoms can be several times too low. The layer serves as the surface. Its atoms stay near their places in the lowest arrangement found in which all touch the slab, and none of the slab's moves by over about 1.8 Å. Each energy is taken against that layer alone. Whatever the equation names is added to the whole layer. Whether such a layer would form, or last at a process's temperature, isn't tested here. Each reactant and product is at its lowest found, in a cell of its own with the whole layer.", "the_layer_alone_in_rev-vdW-DF2": {"copies_by_their_bonds": {"Mo to 2 Si": 8, "Mo to 1 Mo and 3 Si": 8, "Mo to 2 Mo and 5 Si": 8, "Mo to 1 Si": 8}, "contacts_of_bonding_length_between_copies": {"Mo–Mo": 88}}, "search": "The learned potential PET-MAD began 18 scans and 40 guesses with the bonds half made, and refined the lowest. DFT tried 2 of its lowest paths, and a lower one may exist. Moves between sites are taken to be faster than the step.", "known_errors": ["Against 15 barriers of small molecules on Ru, Rh, Ir and NiAl, derived from measurements (three are those of functionals that match molecular beams, one of them RPBE), the mean absolute error was 0.41 eV (46% of the mean size) in rev-vdW-DF2, 0.50 (55%) in r²SCAN+rVV10, 0.35 (39%) in optB88-vdW and 0.16 (18%) in RPBE. On average rev-vdW-DF2 put the 7 from the gas 0.56 eV (77%) too low, the 5 splittings on the surface 0.29 eV (31%) too low and the 3 recombinations 0.28 eV (22%) too high. In rev-vdW-DF2, 29 differences between them of over 0.2 eV (0.87 on average) were 58% off, and 86% had the right sign. So rev-vdW-DF2 missed our pass mark (0.2 eV and 25%, with differences under 50% off and 85% right in sign). RPBE met it. Trends between faces are barely tested. No measured case had a halogen, a precursor or a large ligand, or was on Mo or a silicide.", "In all 26 whole reactions that were checked against tabulated enthalpies (of metal halides, carbonyls and RuO₄), all four methods put the way from the gaseous precursor to the film too far uphill, by a mean 1.6 to 1.9 eV a molecule (47% to 57% of the mean size). Their spread doesn't show this error, and how it's shared among the steps is unknown.", "That check is of clean faces. Among spectators only two values were checked, water's binding among O on Ru and CO's barrier to burning among O on Rh (with 0.44 of a layer, against the measured 0.5), and the mean absolute error was 0.18 eV (20% of the mean size) in rev-vdW-DF2, 0.33 (37%) in r²SCAN+rVV10, 0.18 (21%) in optB88-vdW and 0.27 (30%) in RPBE. These are too few for a pass.", "A lower arrangement may exist. A fragment that is no step's reactant has seldom had such a start.", "Of 161 random states and tops on covered faces, a search twice as long from another seed found one lower by over 0.1 eV for 29 (18%), by 1.12 eV at most, and only a higher one for 25. It found one for 1 of the 2 that had none.", "In 14 random cases with no spin in the narrower cells, VASP's r²SCAN+rVV10 gave the saddles' heights over their two ends within 0.008 eV of this program's on average (1.0% of their mean size), and 0.04 eV at worst."], "outcome": "On the lowest proposed path DFT found no saddle, and its start relaxed straight to the products. The top is no stationary point: DFT relaxed it with its reacting coordinates held where PET-MAD's path was highest, and with springs on any other bond within the adsorbate that was about to part.", "top_above_the_reactants_eV": {"covered": {"rev-vdW-DF2": 0.0, "r²SCAN+rVV10": 0.0, "optB88-vdW": -0.03, "RPBE": -0.02, "range": "0.03 eV, of values near zero (0.03 eV without RPBE)"}, "clean": {"rev-vdW-DF2": 0.3, "r²SCAN+rVV10": 0.36, "optB88-vdW": 0.3, "RPBE": 0.23}}, "top_above_the_free_molecule_eV": {"covered": {"rev-vdW-DF2": -6.08, "r²SCAN+rVV10": -6.93, "optB88-vdW": -6.08, "RPBE": -1.8, "range": "5.13 eV, 98% of their mean size (0.85 eV without RPBE)", "signs": "agree"}, "clean": {"rev-vdW-DF2": -2.78, "r²SCAN+rVV10": -3.11, "optB88-vdW": -2.95, "RPBE": 0.18}}, "rates": {"about": "By transition-state theory, at kT/h over the highest in free energy of the top and the two sides, with no tunnelling, diffusion or count of equivalent paths. Where two fragments meet, a constant is per site, and is to be multiplied by both coverages. The adsorbate's atoms vibrate harmonically on a rigid slab, with imaginary modes and those under 50 cm⁻¹ raised to that, which understates the entropy of what is loosely bound. They leave out the layer's own vibrations and the entropy of its arrangements. The products apart have no energy here, so no rise to them is counted.", "°C": [200, 300, 400], "forward": "In every method its free energy only falls, so it's at the theory's ceiling of kT/h, about 1e13 per s.", "from_the_gas": {"about": "Of an ideal gas that is trapped at every collision, and then either leaves or takes this step, on 15 sites a nm².", "collisions_per_site_and_s_at_10_Pa": [4500.0, 4100.0, 3700.0], "log10_chance_per_collision": {"rev-vdW-DF2": [0.0, 0.0, 0.0], "r²SCAN+rVV10": [0.0, 0.0, 0.0], "optB88-vdW": [0.0, 0.0, 0.0], "RPBE": [0.0, 0.0, 0.0], "range": [0.0, 0.0, 0.0], "range_without_RPBE": [0.0, 0.0, 0.0]}}}, "in_rev-vdW-DF2": {"apart": {"Mo((CH3)3CN)2(N(CH3)2)2*": "Mo to 5 Mo; C to 1 Mo (×3); H to 1 Mo (×4); N to 2 Mo (×2); N to 1 Mo"}, "along_the_path": {"top": {"eV_against_the_top_on_the_structures_mesh": 0.0, "parting_Mo1–N34_Å": 2.82, "bonded": "Mo to 5 Mo; C to 1 Mo (×2); H to 1 Mo (×2); N to 2 Mo (×2); N to 1 Mo (×2)"}, "after": {"eV_against_the_top_on_the_structures_mesh": -1.15, "parting_Mo1–N34_Å": 4.69, "bonded": "Mo to 5 Mo; C to 1 Mo (×2); H to 1 Mo (×2); N to 2 Mo (×2); N to 1 Mo (×2)"}}, "at_the_top": {"bonds_to_the_slab_Å": {"Mo1–Mo(l)": [2.47, 2.65, 2.95, 3.12, 3.2], "C2–Mo(l)": [2.58], "H3–Mo(l)": [2.1], "N15–Mo(l)": [2.08, 2.15], "C16–Mo(l)": [2.58], "H19–Mo(l)": [2.16], "N29–Mo(l)": [2.06, 2.15], "N34–Mo(l)": [2.12], "N43–Mo(l)": [2.15]}, "own_bonds_Å": {"C2–C6": 1.54, "C6–C7": 1.54, "C6–C11": 1.55, "Mo1–N15": 2.12, "C6–N15": 1.51, "C16–C20": 1.55, "C20–C21": 1.54, "C20–C25": 1.54, "Mo1–N29": 2.19, "C20–N29": 1.51, "C30–N34": 1.48, "N34–C35": 1.47, "Mo1–N43": 2.26, "C39–N43": 1.48, "N43–C44": 1.48}, "bader_charge_e": -2.02, "bader_charges_e": {"Mo1": 1.01, "C2": -0.07, "C6": 0.33, "C7": -0.01, "C11": 0.01, "N15": -1.16, "C16": -0.08, "C20": 0.33, "C21": -0.01, "C25": 0.02, "N29": -1.18, "C30": 0.25, "N34": -1.08, "C35": 0.31, "C39": 0.31, "N43": -1.1, "C44": 0.27}, "work_function_eV": {"the_layer_alone": 4.36, "with_it": 3.26}, "wavenumbers_cm-1": "16i 69 86 91 95 102 103 115 127 145 149 156 157 170 174 184 186 207 210 215 218 228 243 245 250 261 269 279 293 307 310 320 345 365 369 377 384 407 421 461 466 491 496 499 518 530 541 549 573 751 756 834 854 864 875 876 883 895 911 945 951 963 968 993 997 999 1007 1057 1062 1084 1086 1112 1113 1118 1123 1158 1166 1173 1176 1177 1179 1277 1281 1331 1338 1353 1361 1363 1370 1388 1393 1398 1401 1405 1405 1409 1413 1418 1423 1423 1426 1432 1439 1441 1444 1447 1455 1457 1463 1508 1521 2631 2678 2803 2804 2850 2855 2860 2869 2882 2884 2891 2892 2898 2915 2938 2941 2951 2956 2963 2975 2976 2983 3001 3017 3030 3033 3055 3065 3067 3122", "structure_Å": "Mo1 0.00 0.00 3.90; C2 1.06 -4.19 5.01; H3 0.57 -5.00 4.39; H4 1.25 -4.70 5.97; H5 2.04 -3.85 4.63; C6 0.05 -3.03 5.19; C7 -1.32 -3.69 5.36; H8 -1.25 -4.49 6.12; H9 -2.07 -2.97 5.72; H10 -1.67 -4.14 4.42; C11 0.38 -2.27 6.51; H12 1.43 -2.38 6.81; H13 -0.24 -2.66 7.33; H14 0.17 -1.20 6.40; N15 0.05 -2.12 3.99; C16 -4.15 1.18 5.00; H17 -4.46 1.54 6.00; H18 -3.70 2.06 4.49; H19 -5.12 0.87 4.52; C20 -3.19 -0.04 5.06; C21 -4.09 -1.28 4.96; H22 -4.73 -1.22 4.06; H23 -4.75 -1.35 5.84; H24 -3.52 -2.21 4.89; C25 -2.49 -0.09 6.43; H26 -3.22 0.00 7.24; H27 -1.74 0.70 6.54; H28 -1.98 -1.06 6.55; N29 -2.18 -0.02 3.94; C30 1.01 3.47 5.02; H31 0.91 4.56 4.83; H32 1.91 3.11 4.48; H33 1.20 3.36 6.11; N34 -0.19 2.73 4.60; C35 -1.22 3.00 5.61; H36 -1.43 4.09 5.71; H37 -0.90 2.65 6.61; H38 -2.16 2.50 5.35; C39 2.30 0.76 5.90; H40 1.45 1.42 6.08; H41 3.23 1.36 5.88; H42 2.37 0.06 6.75; N43 2.13 -0.01 4.65; C44 2.97 -1.21 4.78; H45 2.69 -1.81 5.65; H46 4.04 -0.92 4.90; H47 2.91 -1.85 3.88; Mo(l) -1.65 -1.72 2.74; Mo(l) 2.59 0.73 2.68; Mo(l) -2.39 0.73 2.04; Mo(l) 0.35 -0.07 1.45; Mo(l) 0.92 -2.50 2.13; Mo(l) 1.66 -4.85 2.59; Mo(l) -4.82 1.74 2.57; Mo(l) -0.59 3.67 2.75"}}, "doubts": ["Some of these results are doubtful; see the notes after them."], "notes_on_the_results": {"doubts": ["In rev-vdW-DF2 1 of 4 starts of Mo((CH3)3CN)2(N(CH3)2)2* didn't stay as they were. The lowest of those became Mo((CH3)3CN)2(N(CH3)2)* + N(CH3)2*, 1.15 eV below the given state, which may be short-lived."]}, "run_times": ["a search for a fragment's layers with the learned potential PET-MAD (150 atoms): 8,400 s on 16 vCPUs (Intel Xeon).", "anneals by molecular dynamics, and relaxations with a learned potential, and not DFT (144 atoms): 134 s on one shared H100.", "relaxations with a learned potential, and not DFT (144 atoms): 2 s on one shared H100.", "rev-vdW-DF2 relaxation of a slab in our DFT code, 4 runs (144 atoms): 392 to 1,580 s each on 16 vCPUs (AMD EPYC, Intel Xeon).", "rev-vdW-DF2 single point on a slab in our DFT code, with a search for lower electronic states, 4 runs (144 to 191 atoms): 55 to 549 s each on 16 vCPUs (AMD EPYC, Intel Xeon).", "a search for a fragment's poses with the learned potential PET-MAD (191 atoms): 4,925 s on 16 vCPUs (AMD EPYC).", "a search for a step's saddles with the learned potential PET-MAD (191 atoms): 1,469 s on 16 vCPUs (AMD EPYC).", "rev-vdW-DF2 search for a saddle and its ends in our DFT code, with the learned potential PET-MAD choosing the steps (191 atoms): 7,259 s on 16 vCPUs (Intel Xeon).", "r²SCAN+rVV10 single point on a slab in our DFT code, with a search for lower electronic states, 2 runs (144 to 191 atoms): 178 to 313 s each on 16 vCPUs (AMD EPYC).", "optB88-vdW single point on a slab in our DFT code, with a search for lower electronic states, 2 runs (144 to 191 atoms): 101 to 142 s each on 16 vCPUs (AMD EPYC, Intel Xeon).", "RPBE single point on a slab in our DFT code, with a search for lower electronic states, 2 runs (144 to 191 atoms): 67 to 131 s each on 16 vCPUs (AMD EPYC, Intel Xeon).", "rev-vdW-DF2 force constants of an adsorbate by finite differences in our DFT code, 8 runs (191 atoms): 1,450 to 3,575 s each on 16 vCPUs (AMD EPYC, Intel Xeon)."]}